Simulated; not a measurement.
{"formula": "LaNCl3", "space_group": "P-1", "property": "refractive index and optical absorption", "method": {"name": "r²SCAN+rVV10 by independent particles, moved to HSE06's gap, without excitons, local fields, phonons or spin–orbit coupling", "program": "dft", "known_error": "In our tests on 54 crystals with direct gaps over 1.2 eV, it missed the refractive index measured below the gap by 3% on average, while Abbe numbers were about a quarter too high, and absorption near the edge was often only half the measured."}, "notes": ["Local fields would lower the index and the absorption most for light polarised perpendicular to its layers. In our tests on four layered semiconductors, that index less the one within the layers was 0.2 to 0.6 too high, so a large birefringence may be half the real one, and a small one many times too small or of the wrong sign. r²SCAN+rVV10 misplaces the f levels of La, so the transitions from or to them are unreliable.", "The onsets rest on HSE06's gap, which is too narrow in such halides, and leave out excitons, which lower a real edge and so take back part of that error. In our tests on five, that gap lay from 1.5 eV under the measured edge of absorption to 0.3 above it.", "Coordinates of k are in the reciprocal axes of the conventional cell.", "The remaining notes are on the crystal's structure and ground state.", "The gap of a halide in r²SCAN+rVV10 is typically 25 to 35% too narrow, by our tests."], "caution": "The crystal's structure or ground state is in some doubt; see the notes after the results.", "values": {"refractive_index_at_long_wavelengths": 1.71, "electronic_permittivity": 2.92, "refractive_index_at_589_nm": 1.74, "refractive_index_at_589_nm_by_polarisation": {"at 32° from c": 1.71, "at 17° from b": 1.74, "at 29° from a": 1.76}, "birefringence_at_long_wavelengths": 0.053, "birefringence_at_589_nm": 0.056, "abbe_number": 40, "onset_of_direct_absorption_at_1_per_μm_eV": 5.88, "onset_above_band_gap_eV": 0.15, "onset_of_direct_absorption_at_10_per_μm_eV": 6.09, "direct_absorption_at_589_nm_per_μm": 0, "efficiency_of_an_ideal_solar_cell_0.5_μm_thick_by_direct_absorption_percent": 0.0}, "structure": {"cell": {"a": 4.407, "b": 8.58, "c": 8.568, "alpha": 69.79, "beta": 76.61, "gamma": 74.9}, "sites": [["La", "2i", 0.1524, 0.2637, 0.4235], ["N", "2i", 0.1289, -0.0225, -0.0049], ["Cl", "2i", -0.026, 0.3816, 0.703], ["Cl", "2i", 0.3434, 0.9282, 0.3698], ["Cl", "2i", 0.2758, 0.6858, 0.7928]], "relaxed_in": "r²SCAN+rVV10", "starting_structure": "a calculated one from the Alexandria database"}, "ground_state": {"method": "r²SCAN+rVV10", "program": "dft", "energy_above_hull_meV_per_atom": 105, "magnetic_order": "none"}, "notes_on_the_results": {"notes": ["Every transition is moved up by 1.22 eV, which makes the least direct gap 5.83 eV, as in HSE06. The band gap in HSE06 is 5.74 eV, and without phonons nothing is absorbed between the two.", "The transition across r²SCAN+rVV10's least direct gap, at a point near k = (0.17, 0.08, 0.07), is weak: its Kane energy 2|p|²/m is 0.03 eV, as a mean over polarisations. The first transition at that point whose mean Kane energy is 1 eV or more lies 2.44 eV higher.", "The polarisations' onsets lie close together: their spread, from where one reaches 1 per μm to where all do, is 0.07 eV.", "Up to 13 eV, the mean ε₂, smoothed by 0.1 eV, has peaks of 2.2 at 6.9 eV, 5.9 at 9.7 eV and 2.8 at 11.6 eV.", "The remaining notes are on the crystal's structure and ground state.", "The crystal's relaxation moved far from the starting structure."]}, "run_times": {"this_property": ["HSE06 single point with band energies (10 atoms, 30 k-points, bands at 10 k-points): 10 s on 16 vCPUs (AMD EPYC).", "r²SCAN+rVV10 single point with independent-particle optics (10 atoms, 72 k-points, 36-point k-mesh for the optics, 113 bands, k·p interpolation between the k-points): 31 s on 16 vCPUs (Intel Xeon).", "r²SCAN+rVV10 single point with independent-particle optics (10 atoms, 72 k-points, 1 k-point for the optics, 53 empty bands): 15 s on 16 vCPUs (Intel Xeon).", "Together these used 15 vCPU-minutes."]}}